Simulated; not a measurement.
{"formula": "Pd2AgAu", "space_group": "I4/mmm", "property": "orbital make-up of the electronic states", "method": {"name": "r²SCAN, with Löwdin's projections of the states", "program": "our DFT code", "known_error": "In our tests on 61 crystals, our DFT code and VASP agreed within 0.05 eV on a centre and 1 point on a share nine times in ten, but another choice of orbitals often changes a share by 10 to 60% of itself, and typically moves a centre by 0.1 eV, or by 0.3 for an early metal's d and 0.7 for a metal's p."}, "notes": ["Our DFT code projects the states on free atoms' orbitals, made orthogonal by Löwdin's method, and our own script averages over energy, so counts and shares are approximate.", "A shell's centre is the mean energy of the middle 80% of its filled states, over all its element's atoms, and its marks are the means around their 10% and 90% points. Its count includes its share of the bonds, so a formally empty shell has one too.", "Energies are from the Fermi level, and states are counted down to −12 eV. A shell may have gaps between its marks, so its centre is a mean and needn't be a level. Weight in a distant band can pull a mark far out, and the centre too.", "Densities of states are of both spins, and are converged to about 5%, except beside narrow peaks and in dips. Those at the Fermi level are averaged over about 0.1 eV, so beside a steep edge they take in its tail.", "The rest of the states lies in shells that aren't named, such as most elements' outer s, or in no orbital, as between the atoms. Most metals' empty p shells aren't projected on, so their neighbours' counts and shares take in part of that weight.", "These states are calculated without spin–orbit coupling, which would split Au 5d."], "values": {"filled_shells": {"Pd 4d": {"electrons_per_atom": 9.4, "centre_eV": -1.98, "lower_mark_eV": -4.6, "upper_mark_eV": -0.5}, "Ag 4d": {"electrons_per_atom": 9.8, "centre_eV": -4.24, "lower_mark_eV": -5.5, "upper_mark_eV": -2.1}, "Au 5d": {"electrons_per_atom": 9.7, "centre_eV": -3.96, "lower_mark_eV": -5.4, "upper_mark_eV": -1.4}}, "states_at_the_fermi_level_per_eV_per_atom": 0.43, "mean_states_per_eV_per_atom_in_ranges_from_the_fermi_level": {"−1.5 to 0 eV": 1.69, "−0.3 to 0 eV": 0.66, "0 to 0.3 eV": 0.39, "0 to 1.5 eV": 0.28}, "shares_at_the_fermi_level_percent": {"Pd 4d": 63, "Au 5d": 8, "Ag 4d": 4, "the rest": 26}, "states_at_the_fermi_level_per_eV_per_atom_of_its_element": {"Pd 4d": 0.54, "Ag 4d": 0.067, "Au 5d": 0.13}}, "structure": {"cell": {"a": 4.018, "c": 7.964}, "sites": [["Pd", "4d", 0, 0.5, 0.25], ["Ag", "2a", 0, 0, 0], ["Au", "2b", 0, 0, 0.5]], "relaxed_in": "r²SCAN", "starting_structure": "a calculated one from the Alexandria database"}, "ground_state": {"method": "r²SCAN", "program": "our DFT code", "energy_above_hull_meV_per_atom": 11, "magnetic_order": "none"}, "notes_on_the_results": {"notes": ["Within 1.5 eV of the Fermi level the density of states, per eV and atom and averaged over about 0.1 eV, is highest (2.20) at −0.55 eV. Within 1.5 eV of the Fermi level it is lowest (0.22) at the upper end of that range.", "The remaining notes are on the crystal's structure and ground state.", "The crystal lies 11 meV per atom above another structure of this formula, one built by analogy with a form of LiPd₂Au, in space group Imma."]}, "run_times": {"this_property": ["Our DFT code, r²SCAN single point with density of states (4 atoms, 10×10×10 k-mesh, 18×18×18 k-mesh for the density of states): 31 s on 4 vCPUs (Intel Xeon)."]}}